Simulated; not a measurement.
{"formula": "AgTaS3", "space_group": "Cmcm", "property": "Bader charges", "method": {"name": "r²SCAN, with Bader's analysis of the density", "program": "our DFT code", "known_error": "In our tests on over 100 crystals, our DFT code's and VASP's mean charges of an element differed by 0.01 e in the median, and by about 0.3 e at most, in perchlorates, where our DFT code's match a calculation with all the electrons."}, "notes": ["A Bader charge is not an oxidation state: in a salt it's usually smaller, and in an alloy it also counts how the atoms share the space.", "Our own script averages the atoms' charges, and gives any maximum of the density on a bond between two like atoms of a non-metal or metalloid to those atoms.", "Electrons between the atoms, as in an electride, count as an atom's unless the density has a maximum there.", "The values leave out spin–orbit coupling.", "The remaining notes are on the crystal's structure and ground state.", "r²SCAN puts Cu's and Ag's filled d levels too high, so such a compound's gap is typically 0.6 to 1.1 eV too narrow, and can close."], "values": {"mean_charges_e": {"Ag": 0.46, "Ta": 2.11, "S": -0.86}, "mean_basin_volumes_Å3": {"Ag": 20.4, "Ta": 11.7, "S": 20.3}}, "structure": {"cell": {"a": 3.387, "b": 14.135, "c": 7.781}, "sites": [["Ag", "4a", 0, 0, 0], ["Ta", "4c", 0, 0.2627, 0.25], ["S", "4c", 0, 0.8963, 0.25], ["S", "8f", 0, 0.3266, 0.5707]], "relaxed_in": "r²SCAN", "starting_structure": "a measured one from the Crystallography Open Database"}, "ground_state": {"method": "r²SCAN", "program": "our DFT code", "energy_above_hull_meV_per_atom": 0, "magnetic_order": "none"}, "run_times": {"this_property": ["Our DFT code, r²SCAN single point with Bader charges (10 atoms, 540 k-points): 34 s on 4 vCPUs (Intel Xeon)."]}}